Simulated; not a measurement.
{"formula": "Hg4Te3Se", "space_group": "Pmn2_1", "property": "Bader charges", "method": {"name": "r²SCAN+rVV10, with Bader's analysis of the density", "program": "our DFT code", "known_error": "In our tests on over 100 crystals, our DFT code's and VASP's mean charges of an element differed by 0.01 e in the median, and by about 0.3 e at most, in perchlorates, where our DFT code's match a calculation with all the electrons."}, "notes": ["A Bader charge is not an oxidation state: in a salt it's usually smaller, and in an alloy it also counts how the atoms share the space.", "Our own script averages the atoms' charges, and gives any maximum of the density on a bond between two like atoms of a non-metal or metalloid to those atoms.", "Electrons between the atoms, as in an electride, count as an atom's unless the density has a maximum there.", "The values leave out spin–orbit coupling."], "caution": "The crystal's structure or ground state is in some doubt; see the notes after the results.", "structure": {"cell": {"a": 9.084, "b": 7.853, "c": 7.461}, "sites": [["Hg", "2a", 0, 0.1489, 0], ["Hg", "2a", 0, 0.8268, 0.4817], ["Hg", "4b", 0.2422, 0.6688, 0.006], ["Te", "2a", 0, 0.1616, 0.6225], ["Te", "4b", 0.2481, 0.3293, 0.1262], ["Se", "2a", 0, 0.8292, 0.1235]], "relaxed_in": "r²SCAN+rVV10", "starting_structure": "a calculated one from the Alexandria database"}, "values": {"mean_charges_e": {"Hg": 0.24, "Te": -0.17, "Se": -0.44}, "mean_basin_volumes_Å3": {"Hg": 29.2, "Te": 39.2, "Se": 31.4}}, "ground_state": {"method": "r²SCAN+rVV10", "program": "our DFT code", "energy_above_hull_meV_per_atom": 16, "magnetic_order": "none"}, "notes_on_the_results": {"notes": ["The remaining notes are on the crystal's structure and ground state.", "The ground state's bands, in r²SCAN+rVV10, touch or overlap only slightly, and that functional can close a real gap."]}, "run_times": {"this_property": ["Our DFT code, r²SCAN+rVV10 single point with Bader charges (16 atoms, 160 k-points): 44 s on 16 vCPUs (AMD EPYC)."]}}